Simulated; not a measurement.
{"material": "amorphous Be₂Ga₂O₅ on InP", "family": "amorphous insulators on silicon, germanium and other cubic channels", "design": {"channel": "InP", "host": "Be", "guest": "Ga", "share": 0.5, "nitrogen": 0}, "what": "one periodic stack of amorphous Be₂Ga₂O₅ and InP(001), with two interfaces", "formula": "Be42Ga42In48O117P40", "method": "A stack is periodic, with two abrupt interfaces on InP(001), and has no native oxide, interlayer, hydrogen or fixed charge. Both of the channel's faces end in In. The insulator has just enough extra anions to take the electrons of the faces' cut bonds. The insulator was melted and quenched between the faces by the learned potential PET-MAD, with every mass set to 25 u, under restraints that keep the channel whole, its back bonds free of anions, the anions apart and the film unpolarised. Then r²SCAN relaxed it for up to about eight steps at one k-point, with the channel's inner planes held, and lined up the two sides by the potentials at their atoms. The insulator's edges are medians over 6 cells of the glass alone, which PET-MAD quenched and r²SCAN relaxed. They are from PBE0 with 1/ε∞ of exact exchange, in one snapshot of PET-MAD's zero-point and 300 K vibrations. The channel's edges are HSE06's at r²SCAN's lattice, with the valence edge raised as spin–orbit coupling raises r²SCAN's. The code is our DFT code, but for the channel's lattice and spin–orbit shift and the glass's ε∞, which are VASP's.", "check_against_measurements": {"summary": "This method failed its check, against internal photoemission from one group on 12 channels and photoemission from seven groups on silicon. Between channels, a change in the insulator's conduction edge over the channel's valence edge was 0.68 eV off (root mean square), where 0.5 was allowed and predicting no change gives 0.70. A change of insulator was 0.69 eV off for electrons, against 0.64, and 0.87 for holes, against 0.92. Without silica, both were about twice as far off as predicting no change. Against internal photoemission, the conduction edges of insulators other than silica lay 0.5 eV too low on silicon, on average, and 0.5 eV too high on germanium. Barriers for holes were 0.7 eV too high on average, and Al₂O₃'s and HfO₂'s on silicon 0.9 to 2.3 eV too high. Nine of the alloy channels weren't compared, SiGe among them. The channel's gap, which the barrier for electrons subtracts, is unchecked, as are the density, the permittivity and the bonds.", "properties": {}}, "caveats": ["The potential feels no long-range field, and it sets where the ions near the interface end up, and so the interface's dipole. Melting eight pairs again in r²SCAN moved their mean barriers by up to 0.7 eV, and the standard errors leave that out.", "A stack has a gap if r²SCAN gives it over 0.3 eV at its one k-point. The others are averaged in, and the mean is unsound if they are the majority.", "By our own rule, a cell is partly crystallised if its cations' strongest Bragg peak is over half a perfect crystal's. Glassy ones have 0.15 to 0.4 of it, and some lie between.", "The hybrid's gaps of these glasses can miss those of real films by about 2 eV either way. Silica's is 9.9 eV against a measured 8.9 (Afanas'ev and Stesmans, 2000)."], "this_stack": {"electron_barrier_ev": 1.36, "hole_barrier_ev": 3.27, "r2scan_gap_at_one_k_point_ev": 1.632}, "mean_of_all_stacks": {"electron_barrier_ev": 1.495, "hole_barrier_ev": 3.135, "percent_with_a_gap": 100.0}, "partly_crystallised": false, "strongest_bragg_peak_of_the_cations": 0.135, "mean_atom_of_the_channel_faces": {"bonds_to_insulator_anions": 2.438, "bonds_to_insulator_cations": 0.312, "bonds_along_the_face": 0.0, "share_with_under_four_bonds": 0.0}, "largest_force_left_ev_angstrom": 0.079, "quench_ps": 15.0, "structure_from_learned_potential": {"lattice_angstrom": [[11.81, 0.0, 0.0], [0.0, 11.81, 0.0], [0.0, 0.0, 32.796]], "sites_fractional": [["In", 0.0222, 0.0053, 0.4465], ["In", 0.238, 0.2412, 0.4488], ["In", 0.0193, 0.5295, 0.4499], ["In", 0.2765, 0.7557, 0.4549], ["In", 0.5054, 0.0232, 0.4462], ["In", 0.7537, 0.2423, 0.4563], ["In", 0.4711, 0.4528, 0.4492], ["In", 0.7766, 0.7745, 0.4596], ["P", 0.1253, 0.3825, 0.4063], ["P", 0.373, 0.1323, 0.4014], ["P", 0.1408, 0.8696, 0.4055], ["P", 0.3819, 0.6184, 0.4075], ["P", 0.6357, 0.3749, 0.408], ["P", 0.8817, 0.129, 0.4073], ["P", 0.6353, 0.8781, 0.4094], ["P", 0.8764, 0.636, 0.4072], ["In", 0.0026, 0.2557, 0.3608], ["In", 0.2523, 0.0003, 0.3592], ["In", 0.005, 0.7532, 0.3609], ["In", 0.2517, 0.5031, 0.3603], ["In", 0.5066, 0.2548, 0.3601], ["In", 0.7527, 0.0026, 0.3614], ["In", 0.5066, 0.751, 0.3626], ["In", 0.7542, 0.5064, 0.3618], ["P", 0.125, 0.125, 0.3151], ["P", 0.375, 0.375, 0.3151], ["P", 0.125, 0.625, 0.3151], ["P", 0.375, 0.875, 0.3151], ["P", 0.625, 0.125, 0.3151], ["P", 0.875, 0.375, 0.3151], ["P", 0.625, 0.625, 0.3151], ["P", 0.875, 0.875, 0.3151], ["In", 0.0, 0.0, 0.2701], ["In", 0.25, 0.25, 0.2701], ["In", 0.0, 0.5, 0.2701], ["In", 0.25, 0.75, 0.2701], ["In", 0.5, 0.0, 0.2701], ["In", 0.75, 0.25, 0.2701], ["In", 0.5, 0.5, 0.2701], ["In", 0.75, 0.75, 0.2701], ["P", 0.125, 0.375, 0.2251], ["P", 0.375, 0.125, 0.2251], ["P", 0.125, 0.875, 0.2251], ["P", 0.375, 0.625, 0.2251], ["P", 0.625, 0.375, 0.2251], ["P", 0.875, 0.125, 0.2251], ["P", 0.625, 0.875, 0.2251], ["P", 0.875, 0.625, 0.2251], ["In", 0.0, 0.25, 0.18], ["In", 0.25, 0.0, 0.18], ["In", 0.0, 0.75, 0.18], ["In", 0.25, 0.5, 0.18], ["In", 0.5, 0.25, 0.18], ["In", 0.75, 0.0, 0.18], ["In", 0.5, 0.75, 0.18], ["In", 0.75, 0.5, 0.18], ["P", 0.125, 0.125, 0.135], ["P", 0.375, 0.375, 0.135], ["P", 0.125, 0.625, 0.135], ["P", 0.375, 0.875, 0.135], ["P", 0.625, 0.125, 0.135], ["P", 0.875, 0.375, 0.135], ["P", 0.625, 0.625, 0.135], ["P", 0.875, 0.875, 0.135], ["In", 0.9961, 0.0037, 0.0892], ["In", 0.2492, 0.2486, 0.0901], ["In", 0.0011, 0.4984, 0.0876], ["In", 0.2591, 0.742, 0.0917], ["In", 0.5022, 0.9978, 0.0895], ["In", 0.7557, 0.2487, 0.0872], ["In", 0.5092, 0.4948, 0.0884], ["In", 0.7558, 0.7488, 0.087], ["P", 0.1305, 0.3738, 0.044], ["P", 0.3628, 0.1099, 0.0468], ["P", 0.1317, 0.8711, 0.0522], ["P", 0.3779, 0.6178, 0.0448], ["P", 0.6461, 0.3845, 0.0404], ["P", 0.8868, 0.1322, 0.0392], ["P", 0.634, 0.8822, 0.0414], ["P", 0.886, 0.6296, 0.0396], ["In", 0.0302, 0.2545, 0.9893], ["In", 0.2385, 0.9748, 0.9968], ["In", 0.046, 0.7377, 0.0009], ["In", 0.255, 0.495, 0.9969], ["In", 0.4888, 0.2578, 0.0181], ["In", 0.7634, 0.0053, 0.9955], ["In", 0.5048, 0.7433, 0.0037], ["In", 0.7833, 0.5129, 0.9841], ["Ga", 0.79, 0.1786, 0.77], ["O", 0.812, 0.417, 0.6391], ["Ga", 0.7505, 0.3652, 0.69], ["O", 0.7381, 0.4226, 0.8213], ["O", 0.1548, 0.5326, 0.5559], ["Ga", 0.7719, 0.7676, 0.6386], ["O", 0.6018, 0.3721, 0.6711], ["Ga", 0.1698, 0.5616, 0.6126], ["O", 0.4424, 0.0149, 0.7717], ["Be", 0.9082, 0.0026, 0.531], ["O", 0.4933, 0.8115, 0.6259], ["O", 0.8595, 0.7862, 0.7417], ["Ga", 0.932, 0.222, 0.8535], ["Be", 0.7952, 0.6353, 0.5222], ["O", 0.5011, 0.5201, 0.6345], ["O", 0.2499, 0.3391, 0.8465], ["Ga", 0.6536, 0.2885, 0.84], ["O", 0.3681, 0.6105, 0.8605], ["Be", 0.4886, 0.933, 0.7416], ["Be", 0.4774, 0.9147, 0.594], ["Be", 0.9436, 0.7051, 0.7222], ["Be", 0.2992, 0.8604, 0.819], ["Be", 0.3218, 0.0669, 0.7875], ["O", 0.0963, 0.8721, 0.9582], ["Be", 0.026, 0.2218, 0.7826], ["O", 0.7685, 0.2274, 0.7164], ["O", 0.4723, 0.7494, 0.9196], ["Be", 0.4825, 0.2933, 0.6708], ["Ga", 0.748, 0.5116, 0.5986], ["O", 0.398, 0.1949, 0.5477], ["O", 0.3302, 0.3367, 0.7718], ["Ga", 0.5271, 0.0864, 0.8124], ["Be", 0.9578, 0.0621, 0.7236], ["Ga", 0.2824, 0.6838, 0.6841], ["O", 0.8639, 0.549, 0.9274], ["Ga", 0.0907, 0.3895, 0.5404], ["Be", 0.394, 0.7413, 0.5389], ["O", 0.9608, 0.75, 0.8969], ["Be", 0.436, 0.8702, 0.9374], ["Be", 0.0416, 0.5564, 0.8519], ["Ga", 0.1299, 0.6746, 0.5301], ["Ga", 0.3282, 0.2434, 0.7256], ["O", 0.1816, 0.2658, 0.5312], ["O", 0.5686, 0.5212, 0.9048], ["Be", 0.1507, 0.0886, 0.7267], ["Ga", 0.0261, 0.0178, 0.935], ["O", 0.0178, 0.5156, 0.7498], ["O", 0.4746, 0.7454, 0.4988], ["Ga", 0.6798, 0.06, 0.6125], ["O", 0.4573, 0.19, 0.6982], ["Ga", 0.9668, 0.3746, 0.6343], ["O", 0.4384, 0.6437, 0.702], ["Ga", 0.6127, 0.6619, 0.9203], ["O", 0.5388, 0.8168, 0.7526], ["Be", 0.3596, 0.7321, 0.8845], ["O", 0.3686, 0.3314, 0.4773], ["O", 0.8996, 0.3671, 0.9697], ["Ga", 0.1702, 0.2011, 0.6496], ["Ga", 0.4207, 0.5058, 0.8988], ["Be", 0.8544, 0.4559, 0.8447], ["O", 0.214, 0.0544, 0.546], ["Ga", 0.1407, 0.9253, 0.6741], ["O", 0.2607, 0.2163, 0.6062], ["Be", 0.2238, 0.3243, 0.8006], ["Ga", 0.449, 0.4277, 0.7836], ["Be", 0.1175, 0.1344, 0.5219], ["O", 0.824, 0.5344, 0.5509], ["O", 0.783, 0.3166, 0.5253], ["O", 0.5744, 0.9617, 0.842], ["O", 0.1148, 0.097, 0.9717], ["Be", 0.2529, 0.4297, 0.6827], ["Ga", 0.9504, 0.0694, 0.6304], ["Be", 0.9429, 0.823, 0.5294], ["Ga", 0.491, 0.671, 0.7557], ["Be", 0.8797, 0.4216, 0.5347], ["O", 0.021, 0.5281, 0.6261], ["O", 0.5482, 0.1919, 0.8718], ["O", 0.8744, 0.9431, 0.9476], ["Ga", 0.543, 0.1075, 0.92], ["O", 0.9569, 0.3494, 0.5722], ["O", 0.0418, 0.9375, 0.6295], ["Be", 0.4059, 0.3042, 0.9481], ["O", 0.378, 0.8392, 0.8544], ["Be", 0.9802, 0.8405, 0.5953], ["O", 0.3671, 0.9249, 0.4782], ["O", 0.9208, 0.61, 0.6909], ["O", 0.2493, 0.7616, 0.793], ["O", 0.2613, 0.7692, 0.5223], ["O", 0.4776, 0.2866, 0.6204], ["O", 0.2248, 0.7209, 0.9005], ["O", 0.4672, 0.9737, 0.911], ["O", 0.8227, 0.1279, 0.6022], ["Ga", 0.7927, 0.086, 0.9009], ["Be", 0.0801, 0.4604, 0.7833], ["Be", 0.0649, 0.2986, 0.7172], ["Ga", 0.8365, 0.8415, 0.9058], ["O", 0.7727, 0.2019, 0.8633], ["Ga", 0.4975, 0.4959, 0.6919], ["O", 0.8857, 0.0607, 0.6817], ["O", 0.6209, 0.1919, 0.5622], ["Be", 0.5592, 0.6476, 0.5003], ["O", 0.1306, 0.1212, 0.4733], ["Ga", 0.3418, 0.3514, 0.6039], ["O", 0.7878, 0.9518, 0.8695], ["Be", 0.7729, 0.1257, 0.6869], ["O", 0.5081, 0.3693, 0.8305], ["Be", 0.5625, 0.3971, 0.6223], ["O", 0.2101, 0.5507, 0.7038], ["Ga", 0.1038, 0.8108, 0.9058], ["O", 0.918, 0.7411, 0.6265], ["O", 0.0967, 0.9578, 0.8855], ["O", 0.4749, 0.1977, 0.9566], ["O", 0.9426, 0.1302, 0.9054], ["Ga", 0.9693, 0.4287, 0.9227], ["O", 0.0227, 0.215, 0.6332], ["O", 0.4325, 0.6381, 0.5661], ["O", 0.6859, 0.079, 0.9416], ["Ga", 0.5869, 0.8688, 0.6664], ["O", 0.2851, 0.5154, 0.9295], ["O", 0.7995, 0.0883, 0.5189], ["Ga", 0.7017, 0.7768, 0.7496], ["Be", 0.3742, 0.3084, 0.524], ["O", 0.1342, 0.5436, 0.8161], ["O", 0.6382, 0.4084, 0.5833], ["O", 0.3849, 0.3862, 0.6905], ["Be", 0.4795, 0.8749, 0.5076], ["Ga", 0.8857, 0.8983, 0.7807], ["O", 0.5228, 0.0387, 0.599], ["O", 0.1925, 0.3024, 0.6953], ["O", 0.5167, 0.9712, 0.6977], ["O", 0.0276, 0.8833, 0.8023], ["O", 0.9331, 0.3715, 0.8694], ["Ga", 0.2859, 0.9337, 0.5275], ["O", 0.3905, 0.5744, 0.7813], ["Be", 0.1838, 0.6067, 0.9241], ["Ga", 0.1001, 0.0017, 0.8316], ["O", 0.645, 0.1827, 0.794], ["Ga", 0.2032, 0.3968, 0.8975], ["O", 0.8654, 0.042, 0.7592], ["Be", 0.4374, 0.5217, 0.543], ["O", 0.1378, 0.6172, 0.9705], ["O", 0.0703, 0.7185, 0.7325], ["O", 0.2368, 0.9699, 0.8058], ["O", 0.3775, 0.3681, 0.9866], ["O", 0.242, 0.8297, 0.7017], ["Ga", 0.2716, 0.6191, 0.8161], ["O", 0.8991, 0.259, 0.7955], ["O", 0.9815, 0.4314, 0.5015], ["O", 0.9101, 0.5744, 0.8481], ["O", 0.5075, 0.527, 0.5039], ["O", 0.6859, 0.7661, 0.689], ["Be", 0.9288, 0.4882, 0.7158], ["O", 0.3759, 0.4124, 0.5542], ["O", 0.8964, 0.9082, 0.5659], ["O", 0.3806, 0.3446, 0.9045], ["O", 0.0384, 0.1727, 0.7343], ["O", 0.9426, 0.9222, 0.4926], ["O", 0.6432, 0.6508, 0.9755], ["O", 0.3813, 0.8725, 0.979], ["O", 0.7033, 0.9073, 0.628], ["O", 0.0954, 0.5268, 0.8942], ["Ga", 0.7003, 0.4926, 0.7719], ["O", 0.6046, 0.1624, 0.4715], ["O", 0.8835, 0.7193, 0.5069], ["Ga", 0.1384, 0.8376, 0.7589], ["Be", 0.1028, 0.5917, 0.7272], ["O", 0.657, 0.1142, 0.665], ["O", 0.7965, 0.463, 0.7301], ["O", 0.1936, 0.0734, 0.6785], ["O", 0.0475, 0.7746, 0.5578], ["O", 0.6845, 0.6534, 0.6112], ["O", 0.2418, 0.4359, 0.6333], ["Be", 0.6744, 0.3118, 0.5551], ["O", 0.6859, 0.6598, 0.4974], ["Ga", 0.5196, 0.6603, 0.6116], ["O", 0.7393, 0.8687, 0.7971], ["Be", 0.2708, 0.1694, 0.5609], ["O", 0.9977, 0.1113, 0.5413], ["Be", 0.6961, 0.9199, 0.8367], ["O", 0.0743, 0.9646, 0.7269], ["Be", 0.8693, 0.6365, 0.8907], ["Be", 0.9569, 0.6273, 0.6472], ["Ga", 0.6457, 0.0876, 0.5192], ["O", 0.0522, 0.1462, 0.8246], ["O", 0.1077, 0.3332, 0.7791], ["Be", 0.4733, 0.9193, 0.8679], ["O", 0.646, 0.6397, 0.7704], ["O", 0.4165, 0.8764, 0.5549], ["Be", 0.4935, 0.172, 0.5811], ["O", 0.2429, 0.6857, 0.6303], ["O", 0.5792, 0.957, 0.5036], ["Ga", 0.8773, 0.2011, 0.5534], ["O", 0.2541, 0.1288, 0.7526], ["O", 0.5605, 0.4499, 0.7455], ["Be", 0.5397, 0.0958, 0.6873], ["O", 0.1027, 0.3352, 0.9337], ["O", 0.3807, 0.1404, 0.8251], ["O", 0.1355, 0.6415, 0.4753], ["O", 0.9765, 0.3732, 0.6924], ["Ga", 0.4014, 0.2684, 0.8551], ["O", 0.7442, 0.7188, 0.8956]]}, "structure_after_r2scan": {"lattice_angstrom": [[11.81, 0.0, 0.0], [0.0, 11.81, 0.0], [0.0, 0.0, 32.796]], "sites_fractional": [["In", 0.0046, 0.9984, 0.4456], ["In", 0.2276, 0.2332, 0.4493], ["In", 0.0032, 0.5219, 0.45], ["In", 0.2631, 0.7473, 0.4537], ["In", 0.4947, 0.0126, 0.4446], ["In", 0.736, 0.2385, 0.454], ["In", 0.461, 0.4505, 0.4496], ["In", 0.782, 0.7762, 0.461], ["P", 0.1188, 0.3788, 0.4071], ["P", 0.3651, 0.1289, 0.4016], ["P", 0.1309, 0.8657, 0.4058], ["P", 0.3765, 0.6159, 0.4075], ["P", 0.6268, 0.3756, 0.4077], ["P", 0.8713, 0.1286, 0.4072], ["P", 0.6326, 0.8738, 0.4096], ["P", 0.8678, 0.6342, 0.4068], ["In", 0.9991, 0.252, 0.3609], ["In", 0.2465, 0.9952, 0.3595], ["In", 0.9998, 0.7478, 0.3605], ["In", 0.2473, 0.499, 0.3606], ["In", 0.5015, 0.2504, 0.3601], ["In", 0.7472, 0.9983, 0.361], ["In", 0.5045, 0.7487, 0.3628], ["In", 0.7501, 0.5033, 0.3612], ["P", 0.125, 0.125, 0.3151], ["P", 0.375, 0.375, 0.3151], ["P", 0.125, 0.625, 0.3151], ["P", 0.375, 0.875, 0.3151], ["P", 0.625, 0.125, 0.3151], ["P", 0.875, 0.375, 0.3151], ["P", 0.625, 0.625, 0.3151], ["P", 0.875, 0.875, 0.3151], ["In", 0.0, 0.0, 0.2701], ["In", 0.25, 0.25, 0.2701], ["In", 0.0, 0.5, 0.2701], ["In", 0.25, 0.75, 0.2701], ["In", 0.5, 0.0, 0.2701], ["In", 0.75, 0.25, 0.2701], ["In", 0.5, 0.5, 0.2701], ["In", 0.75, 0.75, 0.2701], ["P", 0.125, 0.375, 0.2251], ["P", 0.375, 0.125, 0.2251], ["P", 0.125, 0.875, 0.2251], ["P", 0.375, 0.625, 0.2251], ["P", 0.625, 0.375, 0.2251], ["P", 0.875, 0.125, 0.2251], ["P", 0.625, 0.875, 0.2251], ["P", 0.875, 0.625, 0.2251], ["In", 0.0, 0.25, 0.18], ["In", 0.25, 0.0, 0.18], ["In", 0.0, 0.75, 0.18], ["In", 0.25, 0.5, 0.18], ["In", 0.5, 0.25, 0.18], ["In", 0.75, 0.0, 0.18], ["In", 0.5, 0.75, 0.18], ["In", 0.75, 0.5, 0.18], ["P", 0.125, 0.125, 0.135], ["P", 0.375, 0.375, 0.135], ["P", 0.125, 0.625, 0.135], ["P", 0.375, 0.875, 0.135], ["P", 0.625, 0.125, 0.135], ["P", 0.875, 0.375, 0.135], ["P", 0.625, 0.625, 0.135], ["P", 0.875, 0.875, 0.135], ["In", 0.993, 0.0055, 0.0893], ["In", 0.2453, 0.2519, 0.0901], ["In", 0.9972, 0.5005, 0.0873], ["In", 0.2551, 0.7455, 0.0922], ["In", 0.4979, 0.0013, 0.0899], ["In", 0.7529, 0.2506, 0.087], ["In", 0.5057, 0.4969, 0.0887], ["In", 0.7524, 0.7503, 0.0877], ["P", 0.1223, 0.372, 0.0433], ["P", 0.3563, 0.1109, 0.0468], ["P", 0.1259, 0.8718, 0.052], ["P", 0.3693, 0.6172, 0.0457], ["P", 0.6398, 0.3857, 0.0401], ["P", 0.8797, 0.1298, 0.0385], ["P", 0.6267, 0.8823, 0.0425], ["P", 0.8767, 0.63, 0.0394], ["In", 0.0174, 0.2526, 0.9893], ["In", 0.229, 0.9794, 0.9973], ["In", 0.0354, 0.7388, 0.0018], ["In", 0.2456, 0.4966, 0.9974], ["In", 0.4804, 0.2608, 0.0179], ["In", 0.7506, 0.0039, 0.9956], ["In", 0.4934, 0.7467, 0.0059], ["In", 0.7677, 0.5117, 0.9853], ["Ga", 0.7661, 0.1717, 0.7698], ["O", 0.7871, 0.4079, 0.6372], ["Ga", 0.7281, 0.3562, 0.6887], ["O", 0.7142, 0.416, 0.8212], ["O", 0.1332, 0.5192, 0.5544], ["Ga", 0.7497, 0.7581, 0.6373], ["O", 0.5778, 0.3624, 0.671], ["Ga", 0.1459, 0.5506, 0.6106], ["O", 0.4165, 0.0042, 0.7714], ["Be", 0.8834, 0.9828, 0.528], ["O", 0.4719, 0.8021, 0.6257], ["O", 0.8353, 0.7781, 0.7409], ["Ga", 0.9081, 0.2169, 0.8533], ["Be", 0.7868, 0.6216, 0.5209], ["O", 0.4794, 0.5104, 0.634], ["O", 0.232, 0.3356, 0.8479], ["Ga", 0.6304, 0.2806, 0.8397], ["O", 0.3466, 0.6062, 0.8601], ["Be", 0.4641, 0.9238, 0.7408], ["Be", 0.4558, 0.9048, 0.5937], ["Be", 0.9193, 0.6958, 0.7219], ["Be", 0.2743, 0.8563, 0.8189], ["Be", 0.2968, 0.0603, 0.7867], ["O", 0.0758, 0.8685, 0.9574], ["Be", 0.002, 0.2173, 0.7828], ["O", 0.7431, 0.2191, 0.7162], ["O", 0.4491, 0.7466, 0.9186], ["Be", 0.4586, 0.2834, 0.6702], ["Ga", 0.723, 0.5016, 0.5964], ["O", 0.3806, 0.1859, 0.5464], ["O", 0.3037, 0.3298, 0.7717], ["Ga", 0.5023, 0.0784, 0.8113], ["Be", 0.933, 0.0546, 0.7242], ["Ga", 0.2571, 0.6734, 0.6829], ["O", 0.8403, 0.5431, 0.9274], ["Ga", 0.0706, 0.3761, 0.5383], ["Be", 0.3785, 0.7312, 0.5381], ["O", 0.9374, 0.743, 0.8972], ["Be", 0.4168, 0.8661, 0.9377], ["Be", 0.0183, 0.5515, 0.8527], ["Ga", 0.1148, 0.6632, 0.5285], ["Ga", 0.3034, 0.2379, 0.725], ["O", 0.1607, 0.2518, 0.5296], ["O", 0.5467, 0.5185, 0.9062], ["Be", 0.1268, 0.0812, 0.7257], ["Ga", 0.0087, 0.0139, 0.9347], ["O", 0.9962, 0.4992, 0.7486], ["O", 0.4629, 0.7356, 0.4994], ["Ga", 0.658, 0.052, 0.6113], ["O", 0.433, 0.1806, 0.6977], ["Ga", 0.9415, 0.3648, 0.6314], ["O", 0.4118, 0.6328, 0.7014], ["Ga", 0.59, 0.6598, 0.9209], ["O", 0.5141, 0.8072, 0.7513], ["Be", 0.3374, 0.7279, 0.884], ["O", 0.3601, 0.3255, 0.4769], ["O", 0.8851, 0.3665, 0.9718], ["Ga", 0.1505, 0.191, 0.6473], ["Ga", 0.4001, 0.5015, 0.8984], ["Be", 0.8301, 0.4496, 0.845], ["O", 0.1971, 0.043, 0.545], ["Ga", 0.1164, 0.9153, 0.6737], ["O", 0.2407, 0.2069, 0.6041], ["Be", 0.2019, 0.3171, 0.8027], ["Ga", 0.4225, 0.4209, 0.7835], ["Be", 0.1007, 0.1206, 0.5197], ["O", 0.8027, 0.5182, 0.5496], ["O", 0.764, 0.3008, 0.5258], ["O", 0.551, 0.9553, 0.8416], ["O", 0.1007, 0.0932, 0.9707], ["Be", 0.2278, 0.4202, 0.6808], ["Ga", 0.9279, 0.0604, 0.6316], ["Be", 0.931, 0.8001, 0.5304], ["Ga", 0.4664, 0.6613, 0.7548], ["Be", 0.8596, 0.4055, 0.5339], ["O", 0.9976, 0.517, 0.6249], ["O", 0.5255, 0.1857, 0.8719], ["O", 0.8547, 0.9392, 0.9469], ["Ga", 0.5235, 0.103, 0.9205], ["O", 0.9383, 0.3344, 0.5708], ["O", 0.0163, 0.9271, 0.6294], ["Be", 0.3931, 0.3037, 0.9483], ["O", 0.3535, 0.8363, 0.8543], ["Be", 0.9614, 0.8285, 0.5948], ["O", 0.3527, 0.9143, 0.4771], ["O", 0.9, 0.5998, 0.6906], ["O", 0.2232, 0.7567, 0.7938], ["O", 0.2462, 0.7583, 0.5211], ["O", 0.4548, 0.277, 0.6203], ["O", 0.2019, 0.7154, 0.8998], ["O", 0.4457, 0.9702, 0.9111], ["O", 0.8047, 0.1145, 0.6011], ["Ga", 0.7725, 0.0795, 0.9008], ["Be", 0.0559, 0.4514, 0.7845], ["Be", 0.0337, 0.2836, 0.7106], ["Ga", 0.8148, 0.8365, 0.9054], ["O", 0.7495, 0.1958, 0.8635], ["Ga", 0.4726, 0.4856, 0.6911], ["O", 0.8617, 0.0538, 0.6824], ["O", 0.6024, 0.1774, 0.563], ["Be", 0.5537, 0.6435, 0.5003], ["O", 0.1209, 0.1075, 0.4717], ["Ga", 0.3212, 0.3428, 0.6018], ["O", 0.7649, 0.9462, 0.8689], ["Be", 0.7482, 0.1184, 0.6867], ["O", 0.4851, 0.3628, 0.8298], ["Be", 0.5401, 0.3863, 0.6219], ["O", 0.1847, 0.5402, 0.7022], ["Ga", 0.0801, 0.8045, 0.9055], ["O", 0.8966, 0.73, 0.6256], ["O", 0.0715, 0.9508, 0.8846], ["O", 0.4595, 0.196, 0.9573], ["O", 0.9215, 0.1259, 0.9057], ["Ga", 0.9472, 0.423, 0.9229], ["O", 0.0011, 0.2045, 0.6331], ["O", 0.4125, 0.6279, 0.5656], ["O", 0.6667, 0.0738, 0.942], ["Ga", 0.566, 0.8604, 0.6658], ["O", 0.2646, 0.511, 0.9291], ["O", 0.7792, 0.0699, 0.5193], ["Ga", 0.6772, 0.7673, 0.7489], ["Be", 0.3683, 0.3009, 0.5229], ["O", 0.1088, 0.5394, 0.8164], ["O", 0.6151, 0.3952, 0.5826], ["O", 0.359, 0.376, 0.69], ["Be", 0.4633, 0.8656, 0.5066], ["Ga", 0.86, 0.8898, 0.7802], ["O", 0.4989, 0.0284, 0.5997], ["O", 0.1647, 0.2939, 0.6933], ["O", 0.4974, 0.9635, 0.6975], ["O", 0.0017, 0.8747, 0.802], ["O", 0.9076, 0.3656, 0.87], ["Ga", 0.2694, 0.9226, 0.5261], ["O", 0.3645, 0.5678, 0.7813], ["Be", 0.1634, 0.6027, 0.9246], ["Ga", 0.0739, 0.9938, 0.8309], ["O", 0.6213, 0.175, 0.7938], ["Ga", 0.1825, 0.3933, 0.8982], ["O", 0.8414, 0.0344, 0.7596], ["Be", 0.4272, 0.5132, 0.5423], ["O", 0.1244, 0.6155, 0.9714], ["O", 0.0452, 0.706, 0.7337], ["O", 0.2117, 0.9654, 0.8058], ["O", 0.3705, 0.372, 0.9864], ["O", 0.2154, 0.8184, 0.701], ["Ga", 0.2469, 0.614, 0.8165], ["O", 0.8743, 0.2535, 0.7949], ["O", 0.9603, 0.4167, 0.5], ["O", 0.8865, 0.5678, 0.8487], ["O", 0.5051, 0.5203, 0.5049], ["O", 0.6637, 0.7558, 0.688], ["Be", 0.9039, 0.4774, 0.7153], ["O", 0.3633, 0.4041, 0.5529], ["O", 0.8779, 0.888, 0.5627], ["O", 0.3642, 0.3405, 0.905], ["O", 0.014, 0.1665, 0.7337], ["O", 0.911, 0.9013, 0.4873], ["O", 0.6245, 0.6532, 0.9758], ["O", 0.3693, 0.8717, 0.9804], ["O", 0.6832, 0.8996, 0.6277], ["O", 0.0725, 0.5219, 0.8951], ["Ga", 0.6746, 0.4833, 0.7713], ["O", 0.5904, 0.1557, 0.471], ["O", 0.8875, 0.6921, 0.5068], ["Ga", 0.1119, 0.8276, 0.759], ["Be", 0.0782, 0.5793, 0.7264], ["O", 0.6345, 0.1078, 0.6635], ["O", 0.7708, 0.4548, 0.7292], ["O", 0.1679, 0.0641, 0.6774], ["O", 0.0381, 0.7647, 0.5586], ["O", 0.6623, 0.6437, 0.6099], ["O", 0.22, 0.4258, 0.6314], ["Be", 0.6555, 0.2978, 0.5553], ["O", 0.6804, 0.6639, 0.498], ["Ga", 0.4976, 0.6511, 0.6113], ["O", 0.7142, 0.8593, 0.7968], ["Be", 0.2513, 0.1609, 0.5584], ["O", 0.9781, 0.0928, 0.5356], ["Be", 0.6726, 0.9132, 0.8364], ["O", 0.0508, 0.9568, 0.7267], ["Be", 0.8452, 0.631, 0.891], ["Be", 0.9342, 0.616, 0.6464], ["Ga", 0.6273, 0.0782, 0.518], ["O", 0.024, 0.1368, 0.8241], ["O", 0.0834, 0.3253, 0.7854], ["Be", 0.4503, 0.9145, 0.868], ["O", 0.6214, 0.6306, 0.7697], ["O", 0.399, 0.8665, 0.5542], ["Be", 0.4728, 0.1581, 0.5804], ["O", 0.2158, 0.6753, 0.6294], ["O", 0.5617, 0.9481, 0.503], ["Ga", 0.8599, 0.1828, 0.5513], ["O", 0.2297, 0.1217, 0.7515], ["O", 0.5339, 0.4424, 0.7453], ["Be", 0.5169, 0.088, 0.686], ["O", 0.0817, 0.3279, 0.9329], ["O", 0.358, 0.1367, 0.8238], ["O", 0.1252, 0.6295, 0.4741], ["O", 0.9447, 0.3617, 0.6899], ["Ga", 0.381, 0.2621, 0.8557], ["O", 0.7215, 0.7144, 0.8956]]}, "definitions": "The barrier for holes is the channel's valence edge less the insulator's, and that for electrons is the insulator's conduction edge less the channel's. By our own rule, the glass's valence edge passes over one filled level for every 20 anions, which in oxides usually puts it 0.2 to 0.7 eV under the highest, and with nitrogen can put it further. Its conduction edge passes over up to as many empty levels that are spread over fewer than ten atoms.", "run_times": ["r²SCAN and HSE06 on the channel's crystal in our DFT code (8 atoms): 28 s on 16 vCPUs (AMD EPYC).", "melt, quench and vibrations of the glass with PET-MAD, 6 runs (135 atoms): 3,420 to 3,479 s each on 4 vCPUs (AMD EPYC).", "r²SCAN relaxation of the glass in our DFT code, 6 runs (135 atoms): 154 to 451 s each on 16 vCPUs (AMD EPYC).", "levels of the glass in our DFT code, once with HSE06 and twice with dielectric-dependent PBE0, 6 runs (135 atoms): 289 to 646 s each on 16 vCPUs (AMD EPYC, Intel Xeon).", "melt and quench of the insulator on the channel with PET-MAD, 10 runs (289 atoms): 1,224 to 2,544 s each on 16 vCPUs (AMD EPYC).", "r²SCAN relaxation of the stack in our DFT code, 10 runs (289 atoms): 226 to 557 s each on 16 vCPUs (AMD EPYC, Intel Xeon)."]}